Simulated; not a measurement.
{"formula": "TlTcBr6", "space_group": "C2/m", "property": "magnetic ground state among collinear orders", "method": {"name": "r²SCAN+rVV10", "program": "dft", "known_error": "On insulators without a U in our tests, it told rightly whether a magnet has a net moment or is an antiferromagnet in 124 of 135, missed measured ordered moments by 0.4 μB on average, and gave an order to 9 of 22 that really have none. Its competing phases and elements may have used any of our builds. Put on one zero, their energies agreed within 0.13 meV per atom in nine of ten, but about one magnetic run in fifty ended in another state."}, "notes": ["The moments are spins alone, and a site's is that within a sphere whose radius is about 0.4 of its atom's shortest bond. That holds only a third to three quarters of a 4d or 5d ion's spin.", "A label such as Br1 counts that element's sites, in the structure's order.", "The values with spin–orbit coupling rest on a further run, with no atom moved and the spins started along c. All the others leave it out.", "Without a U, the gap in r²SCAN+rVV10 of a compound with moments on an open d shell can be several times too narrow."], "caution": "Some of these results are doubtful; see the notes after them.", "structure": {"cell": {"a": 6.849, "b": 11.042, "c": 6.743, "beta": 108.66}, "sites": [["Tl", "2a", 0, 0, 0], ["Tc", "2d", 0, 0.5, 0.5], ["Br", "4i", 0.2685, 0, 0.7209], ["Br", "8j", 0.2163, 0.3379, 0.728]], "relaxed_in": "r²SCAN+rVV10", "starting_structure": "a calculated one from the Alexandria database"}, "values": {"magnetic_order": "antiferromagnetic", "kind_of_order_is_decided_in_this_method": true, "net_moment_μB_per_formula_unit": 0.0, "site_moments_μB": {"Tc": [1.83, -1.83], "Br1": [0.06, -0.06], "Br2": [0.03, -0.03]}, "with_spin_orbit": {"sizes_of_spin_moments_μB": {"Tc": 1.81}}, "without_it_on_the_same_k_points": {"sizes_of_spin_moments_μB": {"Tc": 1.83}}, "list_of_orders": [{"order": "spins opposed in half of the Tc–Tc pairs at 6.48 Å and all at 6.79 Å", "energy_meV_per_magnetic_atom": -22}, {"order": "the ground state's order (spins opposed in all of the Tc–Tc pairs at 6.48 Å and all at 6.79 Å)", "energy_meV_per_magnetic_atom": -22}, {"order": "spins opposed in none of the Tc–Tc pairs at 6.48 Å and all at 6.79 Å", "energy_meV_per_magnetic_atom": -21}, {"order": "spins opposed in half of the Tc–Tc pairs at 6.48 Å and none at 6.79 Å", "energy_meV_per_magnetic_atom": -19.9}, {"order": "parallel spins", "energy_meV_per_magnetic_atom": 0}]}, "ground_state": {"method": "r²SCAN+rVV10", "program": "dft", "energy_above_hull_meV_per_atom": 59}, "notes_on_the_results": {"notes": ["By their coarse meshes of k-points, the list's energies can be several meV off.", "Spins are opposed in all of the Tc–Tc pairs at 6.50 Å and in all at 6.74 Å. With its spins parallel, the net moment is 2.05 μB per formula unit, which counts the spin outside the spheres too.", "This is the lowest state found from 14 collinear starts. The list's distances and energies, per Tc, are from rougher runs with fewer k-points, on the structure relaxed from parallel spins. With the two compared states relaxed and with the full k-points, this state lies 25 meV per Tc below parallel spins. The order that is lowest in the list has no final run to set against this one, so the pattern of the opposed spins is in doubt. The list leaves out further states, from −11.7 up. In the list, the state at 0 is a metal."]}}